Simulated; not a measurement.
{"formula": "TbCl2F", "space_group": "C2/c", "property": "lattice thermal conductivity", "of": {"temperature_K": 300}, "method": {"name": "the phonons' Boltzmann equation with three-phonon, four-phonon and isotope scattering, and wave-like tunnelling between branches, on forces from r²SCAN", "program": "Our DFT code, phono3py 4.13 and FourPhonon 1.3, with our own scripts for the force constants", "known_error": "In our test of r²SCAN near 300 K on 44 crystals that are bonded in three dimensions, it lay typically 13% above single crystals' measured values and 50% above polycrystals', and one in ten was off by a factor of 2."}, "notes": ["The crystal is taken as perfectly ordered, and any mixing of its elements on one kind of site, as in a solid solution, would usually lower the conductivity, and greatly if their masses differ widely.", "The conductivity is a mean over directions, for the perfect lattice as it is at 0 K, whether or not that survives to this temperature.", "The force constants were fitted to the forces in 178 randomly displaced supercells, with Born charges found by perturbation theory in our DFT code with r²SCAN.", "The strongest bonds set the cubic forces' share, which says little of a loosely held atom.", "The carriers' medians are weighted by the heat that each mode carries, and that of the free path needn't be the product of the other two. These medians follow whichever modes still carry the heat, so more scattering can raise them.", "Branches are counted from the lowest at each wavevector.", "The phonons' mesh has 1,386 wavevectors, and a listed mode's share of the heat is that of all its equivalent wavevectors together. The modes nearest Γ also stand for the longer waves that the mesh misses, so their shares, and those of the lowest frequencies, depend on the mesh.", "Tunnelling between branches is in the conductivity, and is left out of the shares of the heat and of the medians.", "The 4f levels of Tb, which scatter phonons and hold heat in a real crystal, are left out.", "Wavevectors q are in the reciprocal axes of the conventional cell.", "Our tests of these vibrations against measurement had no crystal with a partly filled 4f shell in the core.", "The remaining notes are on the crystal's structure and ground state.", "Tb is calculated as trivalent, with its 4f electrons held in the core, so their moment and levels are left out. Its PAW file is pslibrary's, regenerated with an added f projector that was set by agreement with VASP.", "Tb's filled 4f level can really lie above the anions' bands, and narrow the gap greatly.", "The gap in r²SCAN is usually too narrow, unless a real 4f level lies inside it."], "structure": {"cell": {"a": 8.884, "b": 5.808, "c": 6.827, "beta": 109.79}, "sites": [["Tb", "4e", 0, 0.2316, 0.25], ["Cl", "8f", 0.1896, 0.4732, 0.6059], ["F", "4a", 0, 0, 0]], "relaxed_in": "r²SCAN", "starting_structure": "a calculated one from the Materials Project"}, "values": {"conductivity_W_per_m_K": 2.4, "conductivity_by_axis_W_per_m_K": {"a": 2.5, "b": 1.9, "c": 2.9}, "principal_conductivities_W_per_m_K": [1.9, 2.4, 2.9], "isotopically_pure_conductivity_W_per_m_K": 2.4, "conductivity_in_100_nm_grains_W_per_m_K": 2.0, "conductivity_by_axis_within_one_100_nm_grain_W_per_m_K": {"a": 2.1, "b": 1.6, "c": 2.4}, "frequency_below_which_heat_is_carried_in_100_nm_grains_cm-1": {"50%": 62, "90%": 199}, "percent_of_heat_by_the_lowest_three_branches_in_100_nm_grains": 65, "lattice_thermal_diffusivity_mm2_per_s": 1.3, "isochoric_heat_capacity_MJ_per_m3_K": 1.84, "heat_carriers": {"median_free_path_nm": 10, "median_speed_km_per_s": 2.3, "median_lifetime_ps": 4.3, "percent_of_heat_capacity_that_carries_half_the_heat": 2.4}, "frequency_below_which_heat_is_carried_cm-1": {"50%": 55, "90%": 184}, "percent_of_heat_by_frequency_cm-1": {"0 to 25": 16, "25 to 50": 29, "50 to 75": 23, "75 to 100": 9, "100 to 125": 6, "125 to 150": 4, "150 to 175": 4, "175 to 200": 3, "200 to 225": 2, "225 to 250": 1, "over 250": 5}, "percent_of_heat_by_branch": {"1": 26, "2": 24, "3": 21, "4": 4, "5": 2, "6": 2, "7 to 24": 21}, "modes_that_carry_the_most_heat": [{"branch": 3, "at": "q = (0, 0, 1/9)", "equivalent_wavevectors": 2, "frequency_cm-1": 28, "speed_km_per_s": 4.7, "lifetime_ps": 28, "percent_of_heat": 1.9}, {"branch": 3, "at": "q = (0, 1/11, 0)", "equivalent_wavevectors": 2, "frequency_cm-1": 20, "speed_km_per_s": 3.7, "lifetime_ps": 42, "percent_of_heat": 1.7}, {"branch": 3, "at": "q = (0, 1/11, 1/9)", "equivalent_wavevectors": 4, "frequency_cm-1": 37, "speed_km_per_s": 4.6, "lifetime_ps": 11, "percent_of_heat": 1.2}, {"branch": 2, "at": "q = (0, 1/11, 1/9)", "equivalent_wavevectors": 4, "frequency_cm-1": 19, "speed_km_per_s": 2.6, "lifetime_ps": 32, "percent_of_heat": 1.2}, {"branch": 1, "at": "q = (0, 0, 1/9)", "equivalent_wavevectors": 2, "frequency_cm-1": 12, "speed_km_per_s": 2.5, "lifetime_ps": 58, "percent_of_heat": 1.1}, {"branch": 3, "at": "q = (1/7, 0, 0)", "equivalent_wavevectors": 2, "frequency_cm-1": 28, "speed_km_per_s": 4.8, "lifetime_ps": 16, "percent_of_heat": 1.1}, {"branch": 3, "at": "q = (1/7, 1/11, 0)", "equivalent_wavevectors": 4, "frequency_cm-1": 34, "speed_km_per_s": 4.4, "lifetime_ps": 11, "percent_of_heat": 1.1}, {"branch": 2, "at": "q = (1/7, 1/11, 0)", "equivalent_wavevectors": 4, "frequency_cm-1": 21, "speed_km_per_s": 2.8, "lifetime_ps": 25, "percent_of_heat": 1.0}], "heat_capacity_weighted_anharmonic_linewidth_percent_of_frequency": 2.9, "cubic_forces_at_classical_thermal_displacements_percent_of_harmonic": 18, "four_phonon_percent_of_heat_carrying_phonons_scattering": 9, "tunnelling_percent_of_conductivity": 9}, "ground_state": {"method": "r²SCAN", "program": "our DFT code", "energy_above_hull_meV_per_atom": 2, "magnetic_order_without_4f_moments": "none"}, "notes_on_the_results": {"notes": ["The direction of the lowest principal value lies along b.", "The conductivity would be 11% higher without four-phonon scattering, and 1% lower in the relaxation-time approximation.", "Our own correction for the longest sound waves, which phono3py's mesh samples poorly, gives 8% of the conductivity.", "The grains' walls are taken to scatter every phonon. The conductivity in grains includes 0.23 W/(m K) of tunnelling, which was calculated again with the walls' scattering added to the modes' widths. The values by axis within one grain include tunnelling.", "Tunnelling isn't calculated again for the mean values without four-phonon scattering and with one isotope of each element, but is held at 0.23 W/(m K).", "By the fitted force constants, the lowest optical mode at Γ is 79 cm⁻¹, with 100% of its kinetic energy on Cl; and the lowest mode of the waves that double the cell, at the zone-boundary point q = (1, 0, 0), is 49 cm⁻¹, with 67% of its kinetic energy on Cl and 26% on F. A mode can be low because its atoms are heavy, so these shares needn't show which atom is held most loosely.", "A separate calculation of its harmonic spectrum, by frozen waves, found no imaginary mode at its own wavevectors."]}, "run_times": {"this_property": ["Drawing of randomly displaced supercells: 2 s on 4 vCPUs (Intel Xeon).", "Our DFT code, r²SCAN single point, 180 runs: from 9 s (24 atoms, 2×2×2 k-mesh) to 35 s (40 atoms, 2×2×2 k-mesh) on 4 vCPUs (AMD EPYC), summing to 55 min.", "Our DFT code, r²SCAN single point, 2 runs (40 atoms, 12 k-points): 15 s each on 16 vCPUs (AMD EPYC).", "Our DFT code, r²SCAN DFPT permittivity and Born charges with their ground state (8 atoms, 72 k-points, 288-point k-mesh for the field's response in a reduced basis, 480-point k-mesh for the sum of the electric susceptibility): 70 s on 16 vCPUs (AMD EPYC).", "phono3py and FourPhonon, phonon Boltzmann transport with three-phonon scattering and randomly sampled four-phonon processes, after a fit of force constants to given forces (8 atoms, 1,386 three-phonon q-points): 5.0 min on 16 vCPUs (AMD EPYC).", "Together these used 5.4 vCPU-hours."]}}